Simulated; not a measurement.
{"formula": "TaRh6Be5", "space_group": "Immm", "property": "plasma frequency and Fermi velocity", "method": {"name": "r²SCAN", "program": "The DFT code and BoltzTraP2 26.3.1", "known_error": "In our tests on 28 metals, its plasma frequencies missed the measured ones by 13% in the median and were mostly too high, most of all in the magnets Fe and FeSn, at 1.7 and 2.6 times the measured."}, "notes": ["BoltzTraP2 interpolated the bands from 639 irreducible k-points. The sums over the Fermi surface are at 300 K, without spin–orbit coupling. The plasma frequency is Drude's, unscreened. All electrons are taken to have one mean free path λ, which isn't calculated. Correlations that make electrons heavier are left out."], "values": {"plasma_frequency_eV": 4.34, "rms_fermi_velocity_1e5_m_per_s": 6.1, "resistivity_times_mean_free_path_1e-16_ohm_m2": 16.8, "lowest_plasma_frequency_eV": 3.59, "highest_plasma_frequency_eV": 5.21, "resistivity_times_mean_free_path_along_best_axis_1e-16_ohm_m2": 12.2, "resistivity_times_mean_free_path_along_worst_axis_1e-16_ohm_m2": 22.3}, "structure": {"cell": {"a": 4.048, "b": 5.726, "c": 12.021}, "sites": [["Ta", "2a", 0, 0, 0], ["Rh", "4h", 0, 0.2311, 0.5], ["Rh", "8l", 0, 0.2593, 0.1717], ["Be", "2d", 0.5, 0, 0.5], ["Be", "4i", 0, 0, 0.3285], ["Be", "4j", 0.5, 0, 0.1609]], "relaxed_in": "r²SCAN", "starting_structure": "a calculated one from the Alexandria database"}, "ground_state": {"method": "r²SCAN", "program": "dft", "energy_above_hull_meV_per_atom": 0, "magnetic_order": "none"}, "notes_on_the_results": {"notes": ["The plasma frequency is 5.21 eV along a, 4.07 along b and 3.59 along c, with a root mean square of 4.34. On their own k-mesh, these sums have 0.23 states per eV and atom at the Fermi level.", "The resistivity times λ is 12.2 × 10⁻¹⁶ Ω m² along a, 19.5 along b and 22.3 along c, with a harmonic mean of 16.8."]}, "run_times": {"this_property": ["r²SCAN single point with band energies, 5 runs (12 atoms, 320 k-points): from 7 s (bands at 249 k-points) to 20 s (bands at 639 k-points) on 16 vCPUs (Intel Xeon), summing to 66 s.", "BoltzTraP2, band interpolation and Boltzmann transport, 3 runs (12 atoms, 4 bands): from 5 s (98 irreducible k-points) to 6 s (639 irreducible k-points) on 4 vCPUs (AMD EPYC), summing to 16 s.", "Together these used 19 vCPU-minutes."]}}